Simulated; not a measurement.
{"formula": "SnGe3O8", "space_group": "Immm", "property": "thermal expansion", "method": {"name": "the quasi-harmonic approximation to first order (Grüneisen's relation), by finite displacements in r²SCAN", "program": "The DFT code for the forces and stresses, with our own scripts for the phonons and their sums", "known_error": "In our test of r²SCAN on 31 insulators without moments, mostly simple and all bonded in three dimensions, the mean coefficient near 300 K was typically 9% from the measured one, and nine in ten were within 20%, while the seven whose axes were compared, all uniaxial, were typically 1 × 10⁻⁶/K off along an axis and 4 at worst, which a crystal that expands more may exceed."}, "notes": ["The phonons are frozen waves at 4 special wavevectors, in supercells of up to 24 atoms, with the crystal pulled and pushed by up to 0.8%.", "The modes and the stiffness are kept as at 0 K, so above 300 K a real crystal's coefficient usually rises further than these do.", "The full quasi-harmonic approximation, which lets the crystal soften as it swells and here, as a simplification, takes each frequency as a straight line in the strain, tends to overshoot in insulators.", "The listed modes are at the volume of 0 K, and their Grüneisen parameters are for pressure from all sides. A single mode's is less sure than a group's, above all at a low frequency.", "Left out are defects, melting and other changes of phase, and any anharmonicity beyond the modes' shift with strain.", "A mean coefficient is over the directions, and at one temperature unless a range is named. The bulk moduli are Reuss's bound. Those at 0 and 300 K are the static lattice's at those temperatures' volumes, so they have only the softening that comes from swelling. The modes are grouped by frequency, and their Grüneisen parameters are weighted by heat capacity. Those, the thermal pressures and any compliances are at the volume of 0 K with zero-point motion, and the mean coefficient is the thermal pressure over three times the modulus there.", "Wavevectors q are in the reciprocal axes of the conventional cell.", "The values leave out spin–orbit coupling.", "The remaining notes are on the crystal's structure and ground state.", "The gap of an oxide of Zn, Cd, In or tetravalent Sn in r²SCAN is often half the real one."], "values": {"mean_linear_expansion_at_300_K_1e-6_per_K": 5.8, "expansion_by_axis_at_300_K_1e-6_per_K": {"a": 2.4, "b": 5.5, "c": 9.4}, "thermal_pressure_by_axis_at_300_K_MPa_per_K": {"a": 3.6, "b": 3.0, "c": 4.6}, "compliances_at_0_K_per_TPa": {"S11": 2.47, "S22": 2.56, "S33": 2.45, "S12": -1.01, "S13": -0.77, "S23": 0.32}, "mean_linear_expansion_by_temperature_1e-6_per_K": {"100 K": 1.9, "200 K": 4.3, "300 K": 5.8, "400 K": 6.6, "500 K": 7.2, "700 K": 7.7, "1000 K": 8.0, "1300 K": 8.1}, "mean_linear_expansion_from_300_to_1000_K_1e-6_per_K": 7.4, "fully_quasi_harmonic_expansion_at_300_K_1e-6_per_K": 6.0, "mean_gruneisen_parameter_at_300_K": 1.32, "mean_frequency_by_third_of_the_modes_cm-1": {"lowest": 205, "middle": 398, "highest": 678}, "gruneisen_parameter_by_third_of_the_modes": {"lowest": 1.4, "middle": 1.2, "highest": 1.4}, "part_of_mean_expansion_by_third_of_the_modes_1e-6_per_K": {"lowest": 2.7, "middle": 1.8, "highest": 1.3}, "thermal_pressure_at_300_K_MPa_per_K": 3.8, "zero_point_swelling_percent_of_volume": 0.76, "volume_at_300_K_Å3_per_atom": 10.11, "density_at_300_K_g_per_cm3": 6.36, "static_bulk_modulus_GPa": 228, "bulk_modulus_at_0_K_GPa": 219, "bulk_modulus_at_300_K_GPa": 216, "heat_capacity_at_constant_pressure_at_300_K_J_per_K_mol_atoms": 17.6, "specific_heat_at_300_K_J_per_g_K": 0.456, "calculated_wavevectors": [{"at": "q = (0, 1/2, 1/2)", "percent_of_zone": 25.0, "modes_as_cm-1_and_gruneisen_parameter": [[137, 1.0], [142, 4.6], [147, 0.9], [148, 0.2], [182, 0.59], [190, 1.02], [192, 1.13], [207, 2.25], [229, 2.26], [237, 2.58], [277, 0.26], [291, 0.33], [294, 0.43], [318, 0.54], [330, 0.48], [332, 0.6], [396, 1.7], [400, 1.15], [406, 0.91], [413, 1.03], [455, 1.38], [456, 1.93], [484, 1.74], [489, 1.59], [570, 1.23], [576, 1.08], [585, 1.23], [611, 1.32], [650, 1.55], [671, 1.14], [682, 1.47], [689, 1.24], [724, 1.52], [753, 1.62], [810, 1.57], [847, 1.59]]}, {"at": "q = (1/2, 1/2, 0)", "percent_of_zone": 25.0, "modes_as_cm-1_and_gruneisen_parameter": [[106, 0.6], [122, 4.3], [151, 1.2], [178, 1.74], [180, 1.23], [215, 3.02], [219, 1.92], [230, 1.55], [234, 0.05], [276, 0.92], [291, 1.24], [298, 0.98], [299, 0.53], [300, 0.41], [300, 1.18], [337, 0.99], [356, 1.08], [359, 0.57], [374, 0.91], [381, 0.96], [476, 1.97], [491, 1.81], [499, 1.78], [529, 1.25], [560, 1.04], [566, 1.06], [606, 1.02], [628, 1.25], [640, 1.2], [648, 2.16], [682, 1.4], [713, 1.1], [731, 1.45], [774, 1.46], [779, 1.61], [837, 1.53]]}, {"at": "q = (1/2, 0, 1/2)", "percent_of_zone": 25.0, "modes_as_cm-1_and_gruneisen_parameter": [[115, 0.1], [136, 5.0], [144, 0.7], [171, 1.76], [193, 1.75], [213, -0.41], [220, 1.31], [252, 0.3], [253, 1.0], [272, 1.16], [281, 1.02], [302, 0.44], [302, 0.83], [307, 0.96], [318, 0.9], [319, 1.45], [325, 1.78], [338, 0.63], [389, 1.31], [398, 1.09], [437, 2.19], [508, 1.21], [524, 1.18], [562, 1.61], [572, 1.44], [578, 1.94], [587, 1.27], [601, 1.08], [623, 1.67], [664, 1.19], [670, 1.38], [686, 1.1], [747, 1.33], [755, 1.55], [785, 1.48], [845, 1.56]]}, {"at": "q = (0, 0, 1)", "percent_of_zone": 25.0, "modes_as_cm-1_and_gruneisen_parameter": [[102, -0.7], [113, 1.9], [143, 0.7], [155, 7.0], [169, 0.8], [175, 0.51], [189, 0.76], [244, 2.93], [277, 1.09], [277, -0.03], [289, 1.33], [307, 0.3], [320, 0.59], [328, 0.63], [339, 0.48], [345, 2.99], [364, 0.66], [369, 0.8], [374, 0.88], [413, 2.56], [464, 1.53], [508, 1.42], [516, 1.81], [531, 1.62], [567, 1.05], [576, 1.28], [600, 2.03], [612, 1.44], [634, 0.97], [655, 2.0], [682, 1.14], [690, 0.99], [708, 1.37], [754, 1.52], [798, 1.45], [835, 1.53]]}]}, "structure": {"cell": {"a": 5.914, "b": 6.322, "c": 6.424}, "sites": [["Sn", "2a", 0, 0, 0], ["Ge", "2b", 0, 0.5, 0.5], ["Ge", "4f", 0.2527, 0.5, 0], ["O", "4i", 0, 0, 0.3144], ["O", "4j", 0.5, 0, 0.3107], ["O", "8n", 0.2667, 0.1998, 0]], "relaxed_in": "r²SCAN", "starting_structure": "an ordered model of a disordered alloy, made by putting other elements into a structure from the Materials Project or the Crystallography Open Database and relaxing it with the learned potential PET-OMat"}, "ground_state": {"method": "r²SCAN", "program": "dft", "energy_above_hull_meV_per_atom": 42, "magnetic_order": "none"}, "notes_on_the_results": {"notes": ["As a check, a set that samples the zone more coarsely (one special wavevector, in a supercell of 24 atoms) gives a mean coefficient of 5.9 × 10⁻⁶/K and a mean Grüneisen parameter of 1.35. Along an axis the two sets' coefficients differ by up to 0.6 × 10⁻⁶/K. Both sets were chosen by the learned potentials PET-OMAD and PET-MAD, which give 6.2 and 5.8 × 10⁻⁶/K for the mean coefficient, on structures that the potentials relaxed and DFT didn't.", "In the coarser set of wavevectors, the Grüneisen parameters of the groups of modes differ by up to 0.18, and their mean frequencies by up to 1%.", "Modes with a negative Grüneisen parameter cancel under 1% of what the rest adds to the mean coefficient. In the coarser set that share is 0%.", "In DFT the crystal has no imaginary mode at the wavevectors that were calculated for these numbers, near the volume that zero-point motion gives it. It is stable throughout the zone in the learned potentials PET-OMAD, PET-MAD and PET-OMat, on structures that the potentials relaxed and DFT didn't.", "A separate calculation of its harmonic spectrum, by frozen waves, found no imaginary mode at its own wavevectors."]}, "run_times": {"this_property": ["The learned potential PET-OMAD, relaxation, and quasi-harmonic phonons in supercells (12-atom unit cell): 1.8 min on 4 vCPUs (Intel Xeon).", "The learned potential PET-MAD, relaxation, and quasi-harmonic phonons in supercells (12-atom unit cell): 2.3 min on 4 vCPUs (Intel Xeon).", "The learned potential PET-OMat, relaxation, and quasi-harmonic phonons in supercells (12-atom unit cell): 2.4 min on 4 vCPUs (AMD EPYC).", "r²SCAN single point, 26 runs (12 atoms, 192 k-points): 4 to 18 s each on 4 vCPUs, summing to 3.8 min.", "r²SCAN single point, 252 runs (24 atoms): from 11 s (96 k-points) to 27 s (100 k-points) on 16 vCPUs (AMD EPYC), summing to 71 min.", "Together these used 20 vCPU-hours."]}}